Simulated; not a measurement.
{"formula": "NbNi6Zn", "space_group": "P4/mmm", "property": "relaxed structure and formation energy", "method": {"name": "r²SCAN", "program": "dft", "known_error": "On magnetic metals in our tests, it missed measured formation enthalpies by 0.08 eV per atom and volumes by 2% on average. Its competing phases and elements may have used any of our builds. Put on one zero, their energies agreed within 0.13 meV per atom in nine of ten, but about one magnetic run in fifty ended in another state."}, "notes": ["A learned potential took the relaxation's first steps, and DFT finished it. No distortion of lower symmetry was looked for, except any that an order of spins or orbitals brings, so the crystal may be unstable against one.", "The hull is built from a list of measured and predicted phases of these elements, in the same method. Most of those were relaxed by a learned potential and then loosely by DFT, which in a few left the potential's cell as it was.", "In our tests the cohesive energies of 22 transition metals missed by 0.4 eV per atom on average, and a compound carries its elements' errors in proportion.", "The states at the Fermi level are averaged over about 0.1 eV.", "A label such as Ni1 counts that element's sites, in the structure's order.", "The formation energy is relative to bcc Nb, ferromagnetic fcc Ni and hcp Zn.", "Our list of phases has no other structure of this formula, so none was compared."], "caution": "Some of these results are doubtful; see the notes after them.", "values": {"formation_energy_eV_per_atom": -0.231, "energy_above_hull_meV_per_atom": 0, "cohesive_energy_eV_per_atom": 4.71, "band_gap_eV": 0.0, "states_at_fermi_level_per_eV_per_atom": 0.51, "unenhanced_sommerfeld_coefficient_mJ_per_K2_per_mol_of_atoms": 1.21, "density_g_per_cm3": 9.23, "volume_Å3_per_atom": 11.48, "magnetic_order": "ferromagnetic", "kind_of_order_is_decided_in_this_method": true, "net_moment_μB_per_formula_unit": 0.51, "dimensions_of_bonding": 3, "is_polar": false, "nearest_neighbours_Å": {"Ni–Ni": 2.5, "Ni–Zn": 2.5, "Nb–Ni": 2.55}, "neighbours": {"Nb": "12 Ni at 2.55 Å [cuboctahedron]", "Ni1": "8 Ni at 2.55 Å and 4 Nb at 2.55 Å [cuboctahedron]", "Ni2": "8 Ni at 2.50 Å and 4 Zn at 2.55 Å [cuboctahedron]", "Ni3": "8 Ni (2 at 2.50 and 6 at 2.55 Å), 2 Zn at 2.50 Å and 2 Nb at 2.55 Å [cuboctahedron]", "Zn": "12 Ni (8 at 2.50 and 4 at 2.55 Å) [cuboctahedron]"}, "shortest_distances_of_other_pairs_Å": {"Nb–Zn": 3.52, "Nb–Nb": 3.61, "Zn–Zn": 3.61}, "lowest_mixture_of_other_formulas": [{"formula": "NbNi9Zn2", "space_group": "P4/mmm", "share_of_atoms": 0.75, "formation_energy_eV_per_atom": -0.186, "structure_is_from": "Alexandria"}, {"formula": "NbNi3", "space_group": "Pmmn", "share_of_atoms": 0.25, "formation_energy_eV_per_atom": -0.281, "structure_is_from": "the Materials Project"}], "energy_above_that_mixture_meV_per_atom": -21}, "structure": {"cell": {"a": 3.613, "c": 7.038}, "sites": [["Nb", "1a", 0, 0, 0], ["Ni", "1c", 0.5, 0.5, 0], ["Ni", "1d", 0.5, 0.5, 0.5], ["Ni", "4i", 0, 0.5, 0.2552], ["Zn", "1b", 0, 0, 0.5]], "relaxed_in": "r²SCAN", "before_relaxation": {"source": "a calculated one from the Open Quantum Materials Database", "space_group": "P4/mmm", "cell": {"a": 3.642, "c": 7.146}, "sites": [["Nb", "1a", 0, 0, 0], ["Ni", "1c", 0.5, 0.5, 0], ["Ni", "1d", 0.5, 0.5, 0.5], ["Ni", "4i", 0, 0.5, 0.2541], ["Zn", "1b", 0, 0, 0.5]]}}, "notes_on_the_results": {"notes": ["The relaxed crystal is itself among the listed phases, one from OQMD.", "DFT often gives a metal weak moments that the real one lacks, so this one's may not be real."]}, "run_times": {"relaxation_and_ground_state": ["The learned potential PET-OMat, first guess at the structure, which DFT may not use (8 atoms): 10 s on 4 vCPUs (AMD EPYC).", "r²SCAN single point, 8 runs: from 7 s (8 atoms, 100 k-points, spin-polarised) to 37 s (16 atoms, 256 k-points, spin-polarised, light settings) on 4 vCPUs (AMD EPYC), summing to 2.9 min.", "r²SCAN single point, 4 runs (spin-polarised): from 17 s (16 atoms, 256 k-points, light settings) to 72 s (32 atoms, 128 k-points, light settings) on 16 vCPUs (AMD EPYC), summing to 2.2 min.", "r²SCAN relaxation, 2 runs (8 atoms, spin-polarised): 11 s (400 k-points, 6 steps) and 13 s (968 k-points, 4 steps) on 16 vCPUs (AMD EPYC).", "r²SCAN single point with band energies (8 atoms, 968 k-points, bands at 234 k-points, spin-polarised): 13 s on 16 vCPUs (AMD EPYC).", "Together these used 58 vCPU-minutes."]}}